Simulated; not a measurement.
{"material": "amorphous SiO₂/largely crystalline HfO₂ with an oxide layer of 50% Gd and 50% Yb", "family": "dipole layers between amorphous silica and largely crystalline hafnia", "design": {"dopant": "Gd", "codopant": "Yb", "share": 50}, "added_cations_1e14_per_cm2": {"Gd": 3.63, "Yb": 3.63}, "method": "Learned potentials made this structure. NEP89 quenched the two films, and PET-MAD relaxed them, and then, with every mass set to 25 u, melted the middle of the stack at 5000 K, held it at 3200 K for 4.5 ps, cooled it to 1400 K in 9 ps and then to 100 K, and relaxed it. r²SCAN in VASP at 420 eV (PAW, Γ point, dipole correction) then relaxed it for up to 12 steps, towards 0.12 eV/Å. Atoms tagged 0 stayed where the potentials put them, and those tagged 2 moved as one body. A threshold shift is the vacuum step of a blank, which is the same stack with a layer of HfO₂, less this stack's. The learned potential is poor for open 4f shells, so it melted Y in place of Gd, and only the DFT relaxation tells the two apart. There Gd is trivalent, with its 4f electrons held in the core, so their levels are left out of the gap. The learned potential is poor for open 4f shells, so it melted Lu in place of Yb, and only the DFT relaxation tells the two apart. There Yb is trivalent, with its 4f electrons held in the core, so their levels are left out of the gap. Our DFT code has no PAW file of Eu, Gd or Yb with 4f in the core, so VASP calculated these cells. The undoped ones are our DFT code's.", "check_against_measurements": {"summary": "This method missed its check against measured shifts twice. At first, against the stack with no layer, only three of La, Al, Y, Mg and Sc had the right sign, where four were asked. The blank was brought in after that, and Ti, Ta, Sr and three lanthanides were tried, the last with Y standing in for them in the melt. Differences between layers were then 0.32 V off (root mean square), where 0.25 was allowed and predicting no change gives 0.44. Against the blank, ten of the 11 shifts were too negative, and two of the three measured as positive weren't reproduced. The most negative shift was about twice the largest reported for it, and for the four new elements with negative measured shifts, differences were no better than predicting none. So the check supports a large change's direction, and not its size. Most measured doses are unknown, and two values are inferred from abstracts. The other elements, and the gap, thickness and energy, are unchecked.", "properties": {"threshold shift": {"bar": "missed, with differences between layers 0.32 V off, where 0.25 was allowed and predicting no change gives 0.44, and two of three measured positive shifts not reproduced", "least_change_taken_as_resolved": "0.75 V"}}}, "limits": "There is no silicon channel, gate metal or fixed charge, and the layer was put at the interface by hand. The potentials have no explicit long-range electrostatics. PET-MAD's energies favour large dipoles more than r²SCAN's do, so it probably exaggerates differences between layers. The slab's free faces can set its gap. The melt's height is fixed by an assumed volume for each oxide, which the added thickness mostly repeats.", "zero_of_the_shifts": "The blank only adds HfO₂ to HfO₂, which should shift nothing, yet its vacuum step lies 0.26 ± 0.05 V from that of the stack with no layer, for an unknown cause. So the zero of these shifts is unsure by about that much, and those from the blank were mostly more negative than the measured ones.", "cells": 128, "threshold_shift_V": {"mean": -0.424, "standard_error": 0.083}, "added_thickness_angstrom": {"mean": 2.588, "standard_error": 0.024}, "slab_gap_r2SCAN_plus_HSE06_opening_eV": {"mean": 4.964, "standard_error": 0.05}, "energy_per_cation_from_crystalline_oxide_eV": {"mean": 0.01, "standard_error": 0.035}, "single_cells_shifts_V": [0.55, -3.78, -0.17, -0.68, -0.02, 1.89, -0.24, -1.0, -0.79, -1.6, -0.88, -0.45, -2.32, -0.7, 0.08, 0.73, 1.47, -1.59, 0.13, -0.01, -1.93, 0.82, -1.19, -0.73, -0.95, 0.63, -1.07, -0.69, 0.13, 0.53, 2.57, -0.87, 0.33, -1.22, 0.07, -1.56, -0.28, -0.15, 0.05, -0.23, -0.17, -1.16, -0.59, -0.75, -0.33, -0.2, 1.12, 0.68, 0.85, 0.89, -1.5, -0.58, -1.82, 0.47, -0.32, 0.8, -0.71, -0.37, 0.01, -1.02, -1.3, -0.04, 0.44, -1.86, -0.4, -0.63, 1.04, -0.97, -0.82, -0.76, -0.14, 0.85, -0.92, -0.97, -0.01, -0.43, 0.2, -0.81, -0.33, -1.05, -1.21, -0.64, -1.42, 0.68, -1.36, -0.68, -0.06, -0.69, -0.5, -0.36, 1.2, -1.44, 0.93, -0.52, -1.04, -0.79, -0.3, -0.76, -1.9, -0.64, -1.43, -2.67, -0.03, -0.81, 0.58, -0.85, -2.14, -0.22, 0.33, -0.69, -1.46, -2.16, 0.31, -0.13, -0.41, -0.09, -1.31, -0.71, 0.77, 0.52, 1.11, 0.32, 0.24, -0.61, -0.06, -1.4, 0.1, -1.17], "report": "Means over 128 cells, each ± its standard error. Learned potentials melted, quenched and relaxed them, and r²SCAN relaxed their middles further.\nThreshold shift from the blank: −0.42 ± 0.08 V. Single cells scatter by 0.94 V, with quartiles of −0.97, −0.44 and +0.11 V.\nThat is a dipole of −0.16 ± 0.03 D for each added cation, counted positive where the hafnia's side is positive.\nFrom the stack with no layer, the shift would be −0.16 ± 0.09 V. The check against measurements didn't settle which zero is better.\nFormal ionic charges on the same atoms, with no electronic screening, would give −0.78 ± 0.31 V from the blank.\nMeasured with Gd alone, in other stacks: about −0.35 V from a cap of unknown dose, though +0.11 V without the gate's silicon overlayer (Caraveo-Frescas et al., Applied Physics Letters, 2012).\nNo measured shift was compared for Yb.\nGd: effective coordination number 5.2, with Gd–O bonds of 2.29 Å. Of its oxygens, 48% also bind Si and 54% Hf. Its depths have a standard deviation of 2.1 Å.\nYb: effective coordination number 5.1, with Yb–O bonds of 2.19 Å. Of its oxygens, 47% also bind Si and 54% Hf. Its depths have a standard deviation of 2.0 Å.\nAgainst the stack with no layer, Si–O–Si bridges change by −3.3 ± 0.2 a cell, and oxygens on just one Si by +6.8 ± 0.4. Against the blank, whose HfO₂ itself opens about two bridges, they change by −1.3 ± 0.2 and +2.7 ± 0.4.\nThickness added to the stack with no layer: +2.59 ± 0.02 Å. The melt was held 2.67 Å taller, by an assumed 36.9 Å³ for each added cation with its oxygen, so this thickness mostly repeats an input.\nGap of the whole slab: 4.96 ± 0.05 eV, against 5.09 in the blank. It is r²SCAN's mean of 3.87 eV, plus the 1.09 eV that HSE06 adds in 4 of the cells.\nIn r²SCAN the highest filled state lies 92% on O, with 28% in the two unmelted outer layers. In r²SCAN the lowest empty state lies 62% on Hf, 22% on O, 7% on Gd, 6% on Si, with 60% in the two unmelted outer layers. A state's shares are of its weight inside VASP's PAW spheres, and another division would give other shares.\nEnergy to take in a cation from Gd₂O₃ (space group 206, relaxed in r²SCAN in VASP) and Yb₂O₃ (space group 206, relaxed in r²SCAN in VASP): +0.01 ± 0.04 eV. It includes what the fast quench leaves in the glass.\nThe learned potential is poor for open 4f shells, so it melted Y in place of Gd, and only the DFT relaxation tells the two apart. There Gd is trivalent, with its 4f electrons held in the core, so their levels are left out of the gap.\nThe learned potential is poor for open 4f shells, so it melted Lu in place of Yb, and only the DFT relaxation tells the two apart. The undoped ones are our DFT code's.\nr²SCAN's root mean square force on the melted atoms was 0.28 eV/Å before it relaxed them. The largest force left in a cell has a median of 0.20 eV/Å, and is at most 1.07.", "run_times": ["melt and quench of 2 cells with the learned potential PET-MAD, 64 runs (164 atoms): 2,868 to 4,470 s each on 4 vCPUs (AMD EPYC, Intel Xeon).", "r²SCAN relaxation in VASP, 128 runs (164 atoms): 917 to 5,126 s each on 16 vCPUs (AMD EPYC, Intel Xeon).", "HSE06 single point in VASP, 4 runs (164 atoms): 1,371 to 2,022 s each on 16 vCPUs (AMD EPYC, Intel Xeon)."]}